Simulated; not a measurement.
{"formula": "Na5Cu3(PO4)4", "space_group": "P-1", "property": "orbital make-up of the electronic states", "method": {"name": "r²SCAN, with Löwdin's projections of the states", "program": "our DFT code", "known_error": "In our tests on 61 crystals, our DFT code and VASP agreed within 0.05 eV on a centre and 1 point on a share nine times in ten, but another choice of orbitals often changes a share by 10 to 60% of itself, and typically moves a centre by 0.1 eV, or by 0.3 for an early metal's d and 0.7 for a metal's p."}, "notes": ["Our DFT code projects the states on free atoms' orbitals, made orthogonal by Löwdin's method, and our own script averages over energy, so counts and shares are approximate.", "A shell's centre is the mean energy of the middle 80% of its filled states, over all its element's atoms, and its marks are the means around their 10% and 90% points. Its count includes its share of the bonds, so a formally empty shell has one too.", "What a shell has below the lowest energy that is counted, as in the 2s bands of N, O and F, is left out, so its count can be short.", "Energies are from the Fermi level, and states are counted down to −12 eV. A shell may have gaps between its marks, so its centre is a mean and needn't be a level. Weight in a distant band can pull a mark far out, and the centre too.", "Densities of states are of both spins, and are converged to about 5%, except beside narrow peaks and in dips. Those at the Fermi level are averaged over about 0.1 eV, so beside a steep edge they take in its tail.", "The rest of the states lies in shells that aren't named, such as most elements' outer s, or in no orbital, as between the atoms. Most metals' empty p shells aren't projected on, so their neighbours' counts and shares take in part of that weight.", "The remaining notes are on the crystal's structure and ground state.", "Without a U, r²SCAN can turn an insulating oxide or halide with moments into a metal.", "r²SCAN can give a metal moments that are too large, or that the real one lacks, and can choose the wrong order."], "caution": "The crystal's structure or ground state is in some doubt; see the notes after the results.", "values": {"filled_shells": {"Cu 3d": {"electrons_per_atom": 9.1, "centre_eV": -2.65, "lower_mark_eV": -5.1, "upper_mark_eV": -1.0}, "P 3p": {"electrons_per_atom": 1.1, "centre_eV": -5.53, "lower_mark_eV": -6.9, "upper_mark_eV": -2.8}, "O 2p": {"electrons_per_atom": 5.1, "centre_eV": -3.41, "lower_mark_eV": -6.9, "upper_mark_eV": -1.0}}, "states_at_the_fermi_level_per_eV_per_atom": 0.072, "mean_states_per_eV_per_atom_in_ranges_from_the_fermi_level": {"−1.5 to 0 eV": 0.5, "−0.3 to 0 eV": 0.16, "0 to 0.3 eV": 0.092, "0 to 1.5 eV": 0.084}, "shares_at_the_fermi_level_percent": {"Cu 3d": 48, "O 2p": 47, "P 3p": 1, "the rest": 4}, "states_at_the_fermi_level_per_eV_per_atom_of_its_element": {"Cu 3d": 0.33, "P 3p": 0.003, "O 2p": 0.06}}, "structure": {"cell": {"a": 4.885, "b": 8.62, "c": 9.262, "alpha": 62.64, "beta": 91.59, "gamma": 74.99}, "sites": [["Na", "1a", 0, 0, 0], ["Na", "2i", 0.3, 0.4593, 0.2642], ["Na", "2i", 0.3327, 0.3497, 0.6414], ["Cu", "1f", 0.5, 0, 0.5], ["Cu", "2i", 0.1536, 0.7558, 0.8003], ["P", "2i", 0.069, 0.8184, 0.4339], ["P", "2i", 0.2809, 0.3145, 0.971], ["O", "2i", 0.0296, 0.7006, 0.0118], ["O", "2i", 0.0281, 0.9882, 0.2657], ["O", "2i", 0.2207, 0.197, 0.5048], ["O", "2i", 0.2077, 0.6455, 0.4226], ["O", "2i", 0.2414, 0.5131, 0.8254], ["O", "2i", 0.2547, 0.8343, 0.5653], ["O", "2i", 0.4513, 0.1872, 0.9142], ["O", "2i", 0.4158, 0.2816, 0.139]], "relaxed_in": "r²SCAN", "starting_structure": "a calculated one from the Materials Project"}, "ground_state": {"method": "r²SCAN", "program": "our DFT code", "energy_above_hull_meV_per_atom": 22, "magnetic_order": "ferrimagnetic", "kind_of_order_is_decided_in_this_method": false}, "notes_on_the_results": {"notes": ["Within 1.5 eV of the Fermi level the density of states, per eV and atom and averaged over about 0.1 eV, is highest (0.87) at the lower end of that range. Unaveraged, it is under 0.002, as in a gap or a very light band, from about +0.42 to +1.07 eV.", "The remaining notes are on the crystal's structure and ground state.", "The magnetic order is undecided, since the lowest states are too close to rank with confidence.", "The ground state's Fermi level lies about 0.4 eV below a gap of about 0.7 eV, with 1 hole between them for every 28 atoms."]}, "run_times": {"this_property": ["Our DFT code, r²SCAN single point with density of states (28 atoms, 200 k-points, 1,008-point k-mesh for the density of states, spin-polarised): 7.1 min on 16 vCPUs (Intel Xeon)."]}}